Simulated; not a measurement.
{"material": "amorphous Zn₇₄Si₁₄W₁₂ oxide", "nominal_atomic_percent": {"O": 57.98, "Si": 5.88, "W": 5.04, "Zn": 31.09}, "how_its_cells_were_made": "The learned potential PET-MAD-S 1.6 cooled 6 melts of about 100 atoms (starting temperature 2300 to 2600 K) at 50 to 57 K/ps, with its pressure corrected to DFT's, to 45% of their starting temperature, and then to 300 K in a few ps. VASP, in r²SCAN+rVV10 without spin, then relaxed each glass's atoms and volume at 0 K. Springs kept the hot anions from pairing. So fast a quench leaves more disorder than a real glass has, and the composition may really crystallise or unmix.", "cell": "Number 2 of 6. One cell's values scatter about the glass's.", "atoms_in_the_cell": {"O": 58, "Si": 6, "W": 5, "Zn": 31}, "structure": {"method": "A learned potential's quench, last relaxed in r²SCAN+rVV10 by our DFT code.", "cubic_cell_side_angstrom": 10.737, "positions_angstrom": {"O": [[5.17, 9.38, 4.97], [2.67, 9.84, 0.38], [7.33, 5.04, 1.03], [4.44, 0.69, 1.92], [3.36, 10.12, 6.72], [10.36, 6.11, 2.16], [0.27, 0.92, 4.81], [5.87, 5.55, 6.66], [2.95, 4.27, 5.87], [9.92, 3.51, 8.49], [9.93, 9.08, 3.3], [1.55, 1.45, 7.58], [0.83, 3.33, 3.59], [2.71, 1.62, 4.68], [6.23, 0.17, 10.61], [4.57, 2.68, 7.46], [7.35, 7.72, 5.11], [4.87, 8.75, 0.83], [5.96, 2.04, 4.75], [2.53, 3.92, 9.08], [6.8, 9.97, 2.99], [1.03, 6.58, 4.98], [3.86, 0.78, 9.69], [0.81, 0.86, 10.31], [9.24, 0.47, 8.58], [0.23, 9.17, 0.71], [2.38, 3.66, 1.24], [2.16, 7.0, 10.67], [5.5, 8.54, 7.42], [8.1, 10.4, 5.82], [6.41, 4.52, 9.2], [2.01, 8.3, 2.84], [3.4, 7.59, 6.03], [9.33, 6.86, 10.15], [0.62, 5.08, 10.42], [7.91, 3.06, 6.66], [7.77, 2.44, 10.21], [4.5, 5.88, 0.96], [1.23, 9.46, 8.9], [7.3, 7.48, 2.35], [6.97, 2.51, 1.97], [0.36, 9.33, 6.28], [6.75, 7.27, 9.77], [4.77, 3.83, 3.16], [9.66, 3.11, 1.65], [8.95, 0.67, 1.4], [4.89, 7.33, 3.45], [8.06, 4.85, 4.07], [1.07, 6.29, 8.0], [3.76, 6.21, 8.61], [8.54, 8.43, 8.18], [2.69, 5.58, 3.07], [1.3, 0.98, 2.44], [4.92, 3.22, 0.34], [8.64, 1.91, 3.8], [8.79, 5.46, 7.26], [8.25, 9.17, 0.03], [10.41, 3.79, 5.93]], "Si": [[9.27, 3.91, 7.06], [4.36, 8.93, 6.32], [8.22, 7.96, 9.7], [1.18, 10.0, 10.43], [1.31, 1.76, 3.88], [8.52, 2.02, 2.18]], "W": [[4.6, 10.55, 0.4], [6.67, 3.68, 0.03], [3.7, 4.62, 1.97], [6.32, 8.35, 3.76], [2.11, 5.72, 9.33]], "Zn": [[8.17, 0.38, 10.13], [0.16, 7.18, 0.55], [6.06, 7.09, 0.82], [4.21, 2.56, 5.43], [6.19, 3.71, 7.38], [9.62, 3.53, 4.21], [10.67, 1.71, 8.66], [2.43, 3.07, 7.27], [5.84, 0.95, 3.18], [0.52, 4.41, 1.59], [7.28, 9.13, 6.89], [7.64, 1.44, 5.61], [3.09, 8.03, 1.27], [9.76, 10.11, 4.94], [6.63, 3.61, 3.7], [1.28, 4.69, 5.0], [7.6, 5.87, 5.77], [9.75, 5.3, 9.2], [0.12, 1.66, 1.08], [0.91, 9.85, 2.53], [8.65, 9.45, 1.88], [0.17, 7.4, 3.51], [1.64, 0.18, 6.01], [4.07, 2.69, 9.38], [1.15, 7.65, 6.57], [8.46, 5.86, 2.4], [2.68, 0.04, 8.4], [5.7, 6.65, 8.33], [10.12, 9.67, 7.93], [2.93, 7.24, 4.14], [3.95, 5.73, 6.52]]}}, "density": {"method": "The volume that VASP's r²SCAN+rVV10 gave after the learned potential's quench.", "known_error": "It was 4% from the measured density (root mean square) in 45 oxide glasses and dense films.", "g_per_cm3": 5.42}, "thermal_conductivity": {"method": "Calculated by the harmonic theory of Allen and Feldman, in r²SCAN+rVV10 without spin, by our plane-wave PAW DFT code. That relaxed the cell's atoms again at its volume, to 0.003 eV/Å, and found its force constants by perturbation theory, at 500 eV and Γ. They were interpolated to 4×4×4 wavevectors, with the long-ranged forces of the Born charges. A mode's diffusivity sums its couplings to the others by the heat flux, and we gave that sum's delta function a Gaussian's standard deviation of 1 meV, which is four spacings of the lower half of the modes. The modes have Bose–Einstein statistics, and the structure is frozen at every temperature. Anharmonicity, the long free paths of sound waves, any electrons' heat and a film's interfaces are left out.", "known_error": "It usually reads low, and it failed its check on films. For about 55 bulk oxide glasses at room temperature, it gave a median 0.8 of the measured value, and 0.65 to 1.1 for eight in ten. About a quarter of those were measured as diffusivities, which we multiplied by our own heat capacities. For 19 oxide and nitride films the median was 0.8 too, but that range was 0.5 to 1.6, and it predicted the changes between one laboratory's films no better than assuming none. In–Zn and In–Ga–Zn oxides read 0.45 to 0.75, and no oxide of Hf or Zr could be checked. Other temperatures are nearly unchecked, and the cold values can be much lower still, as Si₃N₄'s was at 100 K.", "at_300_k_w_per_m_k": 0.623, "along_x_y_and_z_at_300_k_w_per_m_k": [0.629, 0.617, 0.622], "by_temperature_w_per_m_k": {"100 K": 0.387, "150 K": 0.487, "200 K": 0.55, "250 K": 0.593, "300 K": 0.623, "400 K": 0.661, "500 K": 0.684, "600 K": 0.697}}, "dielectric_response": {"method": "Perturbation theory in r²SCAN+rVV10 by our DFT code, on a shifted 2×2×2 mesh, with the ions' part from the harmonic modes at Γ. One soft mode can dominate that part in a cell.", "known_error": "These weren't themselves checked against measurements. In 356 oxide cells both constants were a median 2% above those of a method in VASP, whose static constant erred by about 25% against measured oxides. That one was 1.6 to 1.8 times too high for five of nine films with much La or Zr, and only 0.4 to 0.6 of the four highest measured constants, those of Nb₂O₅, SrTa₂O₆, LaLuO₃ and a bismuth borate.", "electronic_dielectric_constant": 3.65, "static_dielectric_constant": 13.1, "mean_born_charges_e": {"O": -1.92, "Si": 3.17, "W": 4.96, "Zn": 2.18}}, "run_times": ["r²SCAN+rVV10 relaxation, perturbation theory with a field and Allen–Feldman sums in our DFT code (100 atoms): 532 s on 16 vCPUs (AMD EPYC)."]}